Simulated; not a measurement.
{"formula": "BaCaSn", "space_group": "P-62m", "property": "relaxed structure and formation energy", "method": {"name": "r²SCAN", "program": "dft", "known_error": "On alloys and other crystals with few anions or none in our tests, it missed measured formation enthalpies by 0.05 eV per atom and volumes by 1.5% on average. Its competing phases and elements may have used any of our builds. Put on one zero, their energies agreed within 0.13 meV per atom in nine of ten, but about one magnetic run in fifty ended in another state."}, "notes": ["A learned potential took the relaxation's first steps, and DFT finished it. No distortion of lower symmetry was looked for, except any that an order of spins or orbitals brings, so the crystal may be unstable against one.", "The values with spin–orbit coupling rest on a further run, with no atom moved. All the others leave it out.", "The hull is built from a list of measured and predicted phases of these elements, in the same method. Most of those were relaxed by a learned potential and then loosely by DFT, which in a few left the potential's cell as it was.", "A label such as Sn1 counts that element's sites, in the structure's order.", "The formation energy is relative to bcc Ba, fcc Ca and grey Sn."], "caution": "Some of these results are doubtful; see the notes after them.", "values": {"formation_energy_eV_per_atom": -0.78, "energy_above_hull_meV_per_atom": 46, "cohesive_energy_eV_per_atom": 3.24, "band_gap_eV": 0.0, "states_at_fermi_level_per_eV_per_atom": 0.013, "unenhanced_sommerfeld_coefficient_mJ_per_K2_per_mol_of_atoms": 0.03, "density_g_per_cm3": 4.28, "volume_Å3_per_atom": 38.26, "magnetic_order": "none", "formation_energy_with_spin_orbit_eV_per_atom": -0.782, "band_gap_with_spin_orbit_eV": 0.0, "states_at_fermi_level_with_spin_orbit_per_eV_per_atom": 0.014, "dimensions_of_bonding": 3, "is_polar": false, "nearest_neighbours_Å": {"Ca–Sn": 3.28, "Ba–Sn": 3.66}, "neighbours": {"Ba": "5 Sn (1 at 3.66 and 4 at 3.70 Å), 6 Ca (2 at 3.85 and 4 at 4.15 Å) and 4 Ba at 4.49 Å", "Ca": "4 Sn (2 at 3.28 and 2 at 3.45 Å), 2 Ca at 3.82 Å and 6 Ba (2 at 3.85 and 4 at 4.15 Å)", "Sn1": "6 Ca at 3.45 Å and 3 Ba at 3.66 Å", "Sn2": "3 Ca at 3.28 Å and 6 Ba at 3.70 Å"}, "lowest_mixture_of_other_formulas": [{"formula": "Ba2Sn", "space_group": "Pnma", "share_of_atoms": 0.5, "formation_energy_eV_per_atom": -0.769, "structure_is_from": "the Materials Project"}, {"formula": "Ca2Sn", "space_group": "Pnma", "share_of_atoms": 0.5, "formation_energy_eV_per_atom": -0.766, "structure_is_from": "the Materials Project"}], "energy_above_that_mixture_meV_per_atom": -13}, "structure": {"cell": {"a": 8.667, "c": 5.294}, "sites": [["Ba", "3f", 0.4225, 0, 0], ["Ca", "3g", 0.7453, 0, 0.5], ["Sn", "1a", 0, 0, 0], ["Sn", "2d", "1/3", "2/3", 0.5]], "relaxed_in": "r²SCAN", "before_relaxation": {"source": "a calculated one from the Open Quantum Materials Database", "space_group": "P-62m", "cell": {"a": 8.651, "c": 5.321}, "sites": [["Ba", "3f", 0.4262, 0, 0], ["Ca", "3g", 0.7484, 0, 0.5], ["Sn", "1a", 0, 0, 0], ["Sn", "2d", "1/3", "2/3", 0.5]]}}, "notes_on_the_results": {"notes": ["The states at the Fermi level are averaged over about 0.1 eV. The mesh of k-points doesn't resolve so few, so they and the Sommerfeld coefficient are only rough.", "The crystal lies 46 meV per atom above another structure of this formula, one from the Materials Project in space group Pnma. That structure has a formation energy of −0.826 eV per atom and 38.2 Å³ per atom, and is listed with 12 atoms in its primitive cell. On its own mesh of k-points, that structure's gap is 0.5 eV in r²SCAN (a full calculation, which looks between those k-points, may find it up to 1 eV narrower, or closed). The Materials Project or the COD lists a sample in that space group.", "No moments survive from a start with parallel spins.", "Any gap is under 0.05 eV, as the valence and conduction bands touch or nearly do. They are at most 0.01 eV apart.", "With spin–orbit coupling any gap is at most 0.01 eV.", "Its bands, in r²SCAN, touch or overlap only slightly, and that functional can close a real gap."]}, "run_times": {"relaxation_and_ground_state": ["The learned potential PET-MAD, first guess at the structure, which DFT may not use (9 atoms): 15 s on 4 vCPUs (Intel Xeon).", "r²SCAN single point, 3 runs (9 atoms, 45 k-points): from 6 s (light settings) to 20 s (spin-polarised) on 4 vCPUs (Intel Xeon), summing to 37 s.", "r²SCAN relaxation (9 atoms, 96 k-points, 6 steps): 18 s on 4 vCPUs (AMD EPYC).", "r²SCAN relaxation (9 atoms, 175 k-points, 2 steps): 6 s on 16 vCPUs (Intel Xeon).", "r²SCAN single point with band energies, 2 runs (9 atoms, 96 k-points): 17 s (bands at 68 k-points) and 21 s (bands at 205 k-points) on 16 vCPUs (Intel Xeon).", "r²SCAN single point with band energies, 3 runs (9 atoms, 96 k-points): from 14 s (bands at 12 k-points) to 18 s (bands at 20 k-points) on 4 vCPUs (Intel Xeon), summing to 49 s.", "r²SCAN single point with density of states (9 atoms, 96 k-points, 768-point k-mesh for the density of states): 34 s on 4 vCPUs (Intel Xeon).", "r²SCAN+SOC single point with density of states (9 atoms, 96 k-points, 768-point k-mesh for the density of states): 81 s on 16 vCPUs (Intel Xeon).", "r²SCAN+SOC single point with band energies (9 atoms, 96 k-points, bands at 9 k-points): 14 s on 16 vCPUs (Intel Xeon).", "Together these used 47 vCPU-minutes."]}}